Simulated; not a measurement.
{"formula": "Hf2Ge", "space_group": "I4/mcm", "property": "orbital make-up of the electronic states", "method": {"name": "r²SCAN, with Löwdin's projections of the states", "program": "our DFT code", "known_error": "In our tests on 61 crystals, our DFT code and VASP agreed within 0.05 eV on a centre and 1 point on a share nine times in ten, but another choice of orbitals often changes a share by 10 to 60% of itself, and typically moves a centre by 0.1 eV, or by 0.3 for an early metal's d and 0.7 for a metal's p."}, "notes": ["Our DFT code projects the states on free atoms' orbitals, made orthogonal by Löwdin's method, and our own script averages over energy, so counts and shares are approximate.", "A shell's centre is the mean energy of the middle 80% of its filled states, over all its element's atoms, and its marks are the means around their 10% and 90% points. Its count includes its share of the bonds, so a formally empty shell has one too.", "Energies are from the Fermi level, and states are counted down to −17 eV. A shell may have gaps between its marks, so its centre is a mean and needn't be a level. Weight in a distant band can pull a mark far out, and the centre too.", "Densities of states are of both spins, and are converged to about 5%, except beside narrow peaks and in dips. Those at the Fermi level are averaged over about 0.1 eV, so beside a steep edge they take in its tail.", "The rest of the states lies in shells that aren't named, such as most elements' outer s, or in no orbital, as between the atoms. Most metals' empty p shells aren't projected on, so their neighbours' counts and shares take in part of that weight.", "These states are calculated without spin–orbit coupling, which would split Hf 5d."], "caution": "The crystal's structure or ground state is in some doubt; see the notes after the results.", "values": {"filled_shells": {"Hf 5d": {"electrons_per_atom": 3.1, "centre_eV": -1.68, "lower_mark_eV": -5.3, "upper_mark_eV": -0.5}, "Ge 4s": {"electrons_per_atom": 1.2, "centre_eV": -9.19, "lower_mark_eV": -11.2, "upper_mark_eV": -4.4}, "Ge 4p": {"electrons_per_atom": 3.0, "centre_eV": -3.35, "lower_mark_eV": -6.9, "upper_mark_eV": -1.2}}, "states_at_the_fermi_level_per_eV_per_atom": 0.37, "mean_states_per_eV_per_atom_in_ranges_from_the_fermi_level": {"−1.5 to 0 eV": 0.96, "−0.3 to 0 eV": 0.4, "0 to 0.3 eV": 0.28, "0 to 1.5 eV": 0.4}, "shares_at_the_fermi_level_percent": {"Hf 5d": 84, "Ge 4p": 8, "Ge 4s": 1, "the rest": 8}, "states_at_the_fermi_level_per_eV_per_atom_of_its_element": {"Hf 5d": 0.46, "Ge 4s": 0.011, "Ge 4p": 0.084}}, "structure": {"cell": {"a": 6.606, "c": 5.278}, "sites": [["Hf", "8h", 0.1552, 0.6552, 0], ["Ge", "4a", 0, 0, 0.25]], "relaxed_in": "r²SCAN", "starting_structure": "a calculated one from the Materials Project"}, "ground_state": {"method": "r²SCAN", "program": "our DFT code", "energy_above_hull_meV_per_atom": 0, "magnetic_order": "none"}, "notes_on_the_results": {"notes": ["Within 1.5 eV of the Fermi level the density of states, per eV and atom and averaged over about 0.1 eV, is highest (1.52) at −0.95 eV. It stays above half of that from −1.53 to −0.48 eV. Within 1.5 eV of the Fermi level it is lowest (0.24) at +0.25 eV.", "The remaining notes are on the crystal's structure and ground state.", "Learned potentials relaxed some other structures of this formula and put them higher, and DFT didn't calculate them, so one may still be lower."]}, "run_times": {"this_property": ["Our DFT code, r²SCAN single point with density of states (6 atoms, 9×9×9 k-mesh, 16×16×16 k-mesh for the density of states): 20 s on 16 vCPUs (AMD EPYC)."]}}